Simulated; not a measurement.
{"guest": "As", "face": "TaSi₂(10-12)", "about": "As in place of Ta, from the face inwards. That bears on whether it gathers at the face of a growing film of TaSi2, or is buried in it. The face was cut from the crystal with a = 4.80, c = 6.59 Å, with Si outermost.", "method": "Plane-wave PAW DFT in VASP 6.6.1, with its usual datasets at 450 eV. rev-vdW-DF2 made the structures, from the proposals of the learned potential PET-MAD. RPBE, BEEF-vdW and r²SCAN+rVV10 are single points on those, with all lengths scaled to each one's own lattice. The face is an ideal one, in a small cell with no other defect, and energies are electronic unless they say otherwise. The slab is Ta24Si52, 10.2 Å thick with its lowest 24 atoms held, in a cell of 1.02 nm² by 23.9 Å. Its k-mesh is 2×2 shifted for structures and 4×3 shifted for energies, which are extrapolated from a Gaussian smearing of 0.2 eV, and have a dipole correction. The slab's runs have no spin, and each state was tested for a magnet from one start in rev-vdW-DF2. As the clean slab relaxed, an atom moved by 0.37 Å from the ideal cut. Against rev-vdW-DF2's, lengths are +0.6% in RPBE, +0.0% in BEEF-vdW, -0.5% in r²SCAN+rVV10. The guest is counted from AsH3 less 3/2 H2, in the gas, and the atom that it replaces from solid Ta, which needn't be in equilibrium with this compound.", "search": "One Ta atom was replaced in each of 4 of its planes. At each site, PET-MAD relaxed 32 starts up to 1.5 Å off the site, and DFT the lowest one or two that stayed within 2.4 Å of it and left the other atoms on theirs. Any structure in which whole planes of the film had slid was set aside, even if lower, since these values are for the unfaulted film. The guest may be lower between the atoms, on top of the face, or where a neighbour has filled the site, none of which is sought here, and nor is any barrier.", "known_errors": ["Our check against measurements, mostly quoted ones, had only lone atoms in pure metals, with no halogen and only two on a lattice site. It added the interstitials' zero-point energies. For the deepest H's energy against the enthalpy of solution in the bulk, in 14 cases (H), rev-vdW-DF2 was off by a mean 0.11 eV (24% of their mean size), and by 21% in the changes between them, which met our mark. The first figure is 42% in RPBE, 52% in BEEF-vdW and 23% in r²SCAN+rVV10. For the face's state against the deepest, beside the enthalpy of segregation, in 15 cases (C, S, Si and H), rev-vdW-DF2 was off by a mean 0.29 eV (23% of their mean size), and by 56% in the changes between them, which missed our mark. The first figure is 25% in RPBE, 25% in BEEF-vdW and 30% in r²SCAN+rVV10. Those on a lattice site were off by 0.70 eV (50%) and 0.75 eV (79%), against measurements that we had marked beforehand as weak.", "In random samples, the differences between a case's states and tops moved by a mean 0.01 eV (1% of their mean size) and at most 0.10 eV, in 174 cases, with two more k-points each way in rev-vdW-DF2. Lone atoms' formation energies then moved by a mean 0.01 eV (1% of their mean size) and at most 0.14 eV, in 171 cases. The Bader charges' grid wasn't tested.", "Our DFT code, a second code with its own datasets, differed on the energies between states and tops by a mean 0.02 eV (1% of their mean size) and at most 0.14 eV, in 122 cases, and in r²SCAN+rVV10 by a mean 0.02 eV (1% of their mean size) and at most 0.15 eV, in 122 cases. It didn't repeat the formation energies.", "On lattice sites, a larger slab moved those differences in rev-vdW-DF2 by a mean 0.11 eV (13% of their mean size) and at most 0.53 eV, in 18 cases, and the formation energies by a mean 0.09 eV (5% of their mean size) and at most 0.59 eV, in 20 cases.", "Between the atoms, a larger slab moved those differences in rev-vdW-DF2 by a mean 0.08 eV (4% of their mean size) and at most 0.37 eV, in 9 cases, and the formation energies by a mean 0.05 eV (4% of their mean size) and at most 0.20 eV, in 9 cases.", "With three times the starts, on the same potential, 1 of 119 states and 1 of 15 tops were new or over 0.05 eV lower."], "sites": [{"site_under_the_outermost_atoms_Å": 0.8, "the_guest_lies": "beside or over the vacancy, rather than in it", "formation_energy_eV": {"rev-vdW-DF2": 0.69, "RPBE": 1.11, "BEEF-vdW": 0.79, "r²SCAN+rVV10": 1.01, "range": "0.42 eV, 47% of their mean size", "signs": "agree"}, "energy_over_that_at_4.2_Å_eV": {"rev-vdW-DF2": -2.65, "RPBE": -2.75, "BEEF-vdW": -2.92, "r²SCAN+rVV10": -3.07, "range": "0.42 eV, 15% of their mean size", "signs": "agree"}, "in_rev-vdW-DF2": {"move_off_the_site_Å": 2.21, "height_over_the_clean_face's_outermost_atoms_Å": 0.87, "nearest_neighbours_Å": {"Si": [2.43, 2.68], "Ta": [2.76]}, "bader_charge_e": -0.38, "largest_move_of_a_film_atom_Å": 0.8, "it_and_its_neighbours_Å": "As 0.00 0.00 0.87; Si -2.07 0.75 -0.16; Si 2.48 0.47 -0.05; Ta -1.04 -1.50 -1.20"}}, {"site_under_the_outermost_atoms_Å": 1.2, "the_guest_lies": "in the site", "formation_energy_eV": {"rev-vdW-DF2": 1.62, "RPBE": 2.22, "BEEF-vdW": 1.9, "r²SCAN+rVV10": 2.28, "range": "0.66 eV, 33% of their mean size", "signs": "agree"}, "energy_over_that_at_4.2_Å_eV": {"rev-vdW-DF2": -1.72, "RPBE": -1.64, "BEEF-vdW": -1.81, "r²SCAN+rVV10": -1.8, "range": "0.17 eV, 10% of their mean size", "signs": "agree"}, "in_rev-vdW-DF2": {"move_off_the_site_Å": 0.59, "height_over_the_clean_face's_outermost_atoms_Å": -0.99, "nearest_neighbours_Å": {"Si": [2.65, 2.65, 2.68, 2.71, 2.84, 3.1, 3.16], "Ta": [2.73]}, "bader_charge_e": -0.35, "largest_move_of_a_film_atom_Å": 0.79, "it_and_its_neighbours_Å": "As 0.00 0.00 -0.99; Si 2.42 0.56 -1.91; Si -1.31 1.96 0.22; Si -2.50 0.42 -1.86; Si -0.12 1.84 -2.98; Ta 1.11 2.49 -0.78; Si 1.01 -1.41 -3.24; Si -1.31 -2.44 -2.39; Si -2.56 -1.74 -0.35"}}, {"site_under_the_outermost_atoms_Å": 3.3, "the_guest_lies": "in the site", "formation_energy_eV": {"rev-vdW-DF2": 3.04, "RPBE": 3.58, "BEEF-vdW": 3.39, "r²SCAN+rVV10": 3.75, "range": "0.71 eV, 21% of their mean size", "signs": "agree"}, "energy_over_that_at_4.2_Å_eV": {"rev-vdW-DF2": -0.3, "RPBE": -0.28, "BEEF-vdW": -0.31, "r²SCAN+rVV10": -0.33, "range": "0.05 eV, 16% of their mean size", "signs": "agree"}, "in_rev-vdW-DF2": {"move_off_the_site_Å": 0.7, "height_over_the_clean_face's_outermost_atoms_Å": -3.16, "nearest_neighbours_Å": {"Si": [2.49, 2.52, 2.55, 2.56, 2.83, 2.84, 2.86], "Ta": [2.81, 2.84]}, "bader_charge_e": -0.54, "largest_move_of_a_film_atom_Å": 0.35, "it_and_its_neighbours_Å": "As 0.00 0.00 -3.16; Si -2.10 -1.01 -2.28; Si -0.50 -0.59 -5.56; Si 0.74 0.53 -0.78; Si -1.88 1.44 -4.15; Ta -0.56 -2.70 -3.71; Si 1.82 -1.64 -4.60; Si 0.62 -1.99 -1.24; Ta -1.78 1.53 -1.56; Si 0.69 2.64 -2.30"}}, {"site_under_the_outermost_atoms_Å": 4.2, "the_guest_lies": "in the site", "formation_energy_eV": {"rev-vdW-DF2": 3.34, "RPBE": 3.86, "BEEF-vdW": 3.71, "r²SCAN+rVV10": 4.08, "range": "0.74 eV, 20% of their mean size", "signs": "agree"}, "in_rev-vdW-DF2": {"move_off_the_site_Å": 0.71, "height_over_the_clean_face's_outermost_atoms_Å": -3.86, "nearest_neighbours_Å": {"Si": [2.48, 2.59, 2.6, 2.66, 2.82, 2.82, 2.92], "Ta": [2.71, 2.91]}, "bader_charge_e": -0.47, "largest_move_of_a_film_atom_Å": 0.41, "it_and_its_neighbours_Å": "As 0.00 0.00 -3.86; Si 2.18 -0.95 -3.15; Si -0.67 -2.20 -5.05; Si 0.59 2.34 -2.89; Si 1.91 1.41 -5.06; Ta 0.69 0.09 -1.25; Si -1.71 1.20 -1.97; Si -0.48 -2.07 -2.00; Ta 1.82 -1.11 -5.84; Si -0.60 -0.05 -6.72"}}], "doubts": ["Some of these results are doubtful; see the notes after them."], "notes_on_the_results": {"doubts": ["The state at 1.2 Å isn't the lowest that was found. A structure with the guest over 2.4 Å from the site lies 0.79 eV lower, in rev-vdW-DF2 on the structures' mesh, and such structures weren't sought for themselves.", "The state at 3.3 Å isn't the lowest that was found. A structure with one of the film's atoms moved by over 1.5 Å lies 0.91 eV lower, in rev-vdW-DF2 on the structures' mesh, and such structures weren't sought for themselves.", "The state at 4.2 Å isn't the lowest that was found. A structure with one of the film's atoms moved by over 1.5 Å lies 0.28 eV lower, in rev-vdW-DF2 on the structures' mesh, and such structures weren't sought for themselves."]}, "run_times": ["rev-vdW-DF2 single points on a crystal at several volumes in VASP, 2 runs (1 to 9 atoms): 398 to 716 s each on 16 vCPUs (AMD EPYC).", "RPBE single points on a crystal at several volumes in VASP, 2 runs (1 to 9 atoms): 25 to 119 s each on 16 vCPUs (AMD EPYC).", "BEEF-vdW single points on a crystal at several volumes in VASP, 2 runs (1 to 9 atoms): 386 to 758 s each on 16 vCPUs (AMD EPYC).", "r²SCAN+rVV10 single points on a crystal at several volumes in VASP, 2 runs (1 to 9 atoms): 97 to 454 s each on 16 vCPUs (AMD EPYC).", "a search with the learned potential PET-MAD, 5 runs (76 atoms): 63 to 168 s each on 16 vCPUs (AMD EPYC).", "rev-vdW-DF2 relaxation of a slab in VASP, with the learned potential PET-MAD choosing the steps, 14 runs (76 atoms): 315 to 2,806 s each on 16 vCPUs (AMD EPYC, Intel Xeon).", "rev-vdW-DF2 single point on a slab in VASP, with Bader's charges by critic2, 5 runs (76 atoms): 506 to 679 s each on 16 vCPUs (AMD EPYC, Intel Xeon).", "RPBE, BEEF-vdW and r²SCAN+rVV10 single points on a slab in VASP, 5 runs (76 atoms): 1,790 to 4,389 s each on 16 vCPUs (AMD EPYC, Intel Xeon).", "rev-vdW-DF2 test for spin in VASP, 5 runs (76 atoms): 599 to 1,016 s each on 16 vCPUs (AMD EPYC, Intel Xeon).", "rev-vdW-DF2 relaxation of a molecule, and its single points in four functionals, in VASP, 2 runs (2 to 4 atoms): 132 to 254 s each on 16 vCPUs (AMD EPYC)."]}